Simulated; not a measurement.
{"formula": "Ti2AuIn", "space_group": "P4/mmm", "property": "relaxed structure and formation energy", "method": {"name": "r²SCAN", "program": "our DFT code", "known_error": "On alloys and other crystals with few anions or none in our tests, it missed measured formation enthalpies by 0.05 eV per atom and volumes by 1.5% on average. Its competing phases and elements may have used any of our builds. Put on one zero, their energies agreed within 0.13 meV per atom in nine of ten, but about one magnetic run in fifty ended in another state."}, "notes": ["A learned potential took the relaxation's first steps, and DFT finished it. No distortion of lower symmetry was looked for, except any that an order of spins or orbitals brings, so the crystal may be unstable against one.", "The values with spin–orbit coupling rest on a further run, with no atom moved and the spins started along c. All the others leave it out. In our tests on six compounds, our DFT code and VASP differed by 0.01 eV per atom on average in the coupling's effect on the formation energy.", "The hull is built from a list of measured and predicted phases of these elements, in the same method. Most of those were relaxed by a learned potential and then loosely by DFT, which in a few left the potential's cell as it was.", "In our tests the cohesive energies of 22 transition metals missed by 0.4 eV per atom on average, and a compound carries its elements' errors in proportion.", "The states at the Fermi level are averaged over about 0.1 eV.", "The formation energy is relative to ω-Ti (lower in r²SCAN than its usual form), fcc Au and tetragonal In.", "r²SCAN can give a metal moments that are too large, or that the real one lacks, and can choose the wrong order."], "caution": "Some of these results are doubtful; see the notes after them.", "structure": {"cell": {"a": 2.954, "c": 8.297}, "sites": [["Ti", "2g", 0, 0, 0.2326], ["Au", "1c", 0.5, 0.5, 0], ["In", "1d", 0.5, 0.5, 0.5]], "relaxed_in": "r²SCAN", "before_relaxation": {"source": "a calculated one from the Alexandria database", "space_group": "P4/mmm", "cell": {"a": 2.985, "c": 8.131}, "sites": [["Ti", "2g", 0, 0, 0.2354], ["Au", "1c", 0.5, 0.5, 0], ["In", "1d", 0.5, 0.5, 0.5]]}}, "values": {"formation_energy_eV_per_atom": -0.363, "energy_above_hull_meV_per_atom": 36, "cohesive_energy_eV_per_atom": 4.16, "band_gap_eV": 0.0, "states_at_fermi_level_per_eV_per_atom": 0.52, "unenhanced_sommerfeld_coefficient_mJ_per_K2_per_mol_of_atoms": 1.22, "density_g_per_cm3": 9.35, "volume_Å3_per_atom": 18.1, "magnetic_order": "antiferromagnetic", "kind_of_order_is_decided_in_this_method": true, "net_moment_μB_per_formula_unit": 0.0, "formation_energy_with_spin_orbit_eV_per_atom": -0.386, "band_gap_with_spin_orbit_eV": 0.0, "states_at_fermi_level_with_spin_orbit_per_eV_per_atom": 0.52, "dimensions_of_bonding": 3, "is_polar": false, "nearest_neighbours_Å": {"Ti–Au": 2.84, "In–In": 2.95}, "neighbours": {"Ti": "4 Au at 2.84 Å, 4 Ti at 2.95 Å and 4 In at 3.05 Å [cuboctahedron]", "Au": "8 Ti at 2.84 Å and 4 Au at 2.95 Å [cuboctahedron]", "In": "4 In at 2.95 Å and 8 Ti at 3.05 Å [cuboctahedron]"}, "lowest_mixture_of_other_formulas": [{"formula": "TiAu", "space_group": "Pmma", "share_of_atoms": 0.35, "formation_energy_eV_per_atom": -0.478, "structure_is_from": "the Materials Project"}, {"formula": "Ti2In5", "space_group": "P4/mbm", "share_of_atoms": 0.35, "formation_energy_eV_per_atom": -0.251, "structure_is_from": "the Materials Project"}, {"formula": "Ti3Au", "space_group": "Pm-3n", "share_of_atoms": 0.3, "formation_energy_eV_per_atom": -0.387, "structure_is_from": "the Materials Project"}], "energy_above_that_mixture_meV_per_atom": 8}, "notes_on_the_results": {"notes": ["The crystal lies 36 meV per atom above another structure of this formula, one from our own calculations in space group I4/mmm. That structure has a formation energy of −0.399 eV per atom and 17.9 Å³ per atom, and is listed with 4 atoms in its primitive cell. On its own mesh of k-points, that structure's gap is zero in r²SCAN."]}, "run_times": {"relaxation_and_ground_state": ["The learned potential PET-MAD, first guess at the structure, which DFT may not use (4 atoms): 14 s on 4 vCPUs (Intel Xeon).", "Our DFT code, r²SCAN single point, 17 runs: from 6 s (4 atoms, 128 k-points, spin-polarised) to 33 s (8 atoms, 392 k-points, spin-polarised, light settings) on 4 vCPUs (Intel Xeon), summing to 5.4 min.", "Our DFT code, r²SCAN single point (8 atoms, 1,444 k-points, spin-polarised): 22 s on 16 vCPUs (Intel Xeon).", "Our DFT code, r²SCAN relaxation, 2 runs (4 atoms, 486 k-points, spin-polarised, 5 steps): 38 to 46 s each on 4 vCPUs (Intel Xeon).", "Our DFT code, r²SCAN relaxation, 5 runs (spin-polarised): from 17 s (8 atoms, 324 k-points, 4 steps) to 30 s (4 atoms, 2,888 k-points, 5 steps) on 16 vCPUs (Intel Xeon), summing to 2.0 min.", "Our DFT code, r²SCAN single point with band energies (8 atoms, 1,444 k-points, bands at 169 k-points, spin-polarised): 41 s on 16 vCPUs (Intel Xeon).", "Our DFT code, r²SCAN single point with density of states (8 atoms, 162 k-points, 1,296-point k-mesh for the density of states, spin-polarised): 15 s on 16 vCPUs (Intel Xeon).", "Our DFT code, r²SCAN+SOC single point with density of states (8 atoms, 162 k-points, 1,296-point k-mesh for the density of states): 38 s on 16 vCPUs (Intel Xeon).", "Together these used 91 vCPU-minutes."]}}